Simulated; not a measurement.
{"formula": "K2TcCl6", "space_group": "Fm-3m", "property": "altermagnetism and spin splitting", "method": {"name": "r²SCAN+rVV10", "program": "dft", "known_error": "Its classing of a given order agreed with a second analysis for all 137 antiferromagnets in our tests, so it is as sure as the calculated order and structure."}, "notes": ["The remaining notes are on the crystal's structure and ground state.", "Without a U, the gap in r²SCAN+rVV10 of a compound with moments on an open d shell can be several times too narrow.", "r²SCAN+rVV10 can choose the wrong magnetic order, or give one to a crystal that really has none."], "structure": {"cell": {"a": 9.712}, "sites": [["K", "8c", 0.25, 0.25, 0.25], ["Tc", "4a", 0, 0, 0], ["Cl", "24e", 0.2426, 0, 0]], "relaxed_in": "r²SCAN+rVV10", "starting_structure": "a calculated one from the Materials Project"}, "values": {"is_altermagnet": false, "largest_spin_moment_within_a_sphere_μB": 2.06}, "ground_state": {"method": "r²SCAN+rVV10", "program": "dft", "energy_above_hull_meV_per_atom": 0, "magnetic_order": "antiferromagnetic"}, "notes_on_the_results": {"notes": ["In the calculated order, spins are opposed in 2/3 of the Tc–Tc pairs at 6.87 Å and in none at 9.71 Å. The real crystal's pattern can be another.", "It isn't an altermagnet, since a translation takes one spin's atoms to the other's, which makes the two spins' bands the same at every k-point. None of the orders that were searched is one."]}}